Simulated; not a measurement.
{"formula": "CaGa2Si2", "space_group": "P-3m1", "property": "plasma frequency and Fermi velocity", "method": {"name": "r²SCAN", "program": "The DFT code and BoltzTraP2 26.3.1", "known_error": "In our tests on 28 metals, its plasma frequencies missed the measured ones by 13% in the median and were mostly too high, most of all in the magnets Fe and FeSn, at 1.7 and 2.6 times the measured."}, "notes": ["BoltzTraP2 interpolated the bands from 1576 irreducible k-points. The sums over the Fermi surface are at 300 K, without spin–orbit coupling. The plasma frequency is Drude's, unscreened. All electrons are taken to have one mean free path λ, which isn't calculated. Correlations that make electrons heavier are left out."], "structure": {"cell": {"a": 4.118, "c": 7.122}, "sites": [["Ca", "1a", 0, 0, 0], ["Ga", "2d", "1/3", "2/3", 0.358], ["Si", "2d", "1/3", "2/3", 0.7317]], "relaxed_in": "r²SCAN", "starting_structure": "a calculated one from the Alexandria database"}, "values": {"plasma_frequency_eV": 2.65, "rms_fermi_velocity_1e5_m_per_s": 6.13, "resistivity_times_mean_free_path_1e-16_ohm_m2": 45.3, "lowest_plasma_frequency_eV": 2.31, "highest_plasma_frequency_eV": 2.8, "resistivity_times_mean_free_path_along_best_axis_1e-16_ohm_m2": 41.2, "resistivity_times_mean_free_path_along_worst_axis_1e-16_ohm_m2": 56.6}, "ground_state": {"method": "r²SCAN", "program": "dft", "energy_above_hull_meV_per_atom": 97, "magnetic_order": "none"}, "notes_on_the_results": {"notes": ["The plasma frequency is 2.80 eV in the ab plane and 2.31 along c, with a root mean square of 2.65. On their own k-mesh, these sums have 0.15 states per eV and atom at the Fermi level.", "The resistivity times λ is 41.2 × 10⁻¹⁶ Ω m² in the ab plane and 56.6 along c, with a harmonic mean of 45.3."]}, "run_times": {"this_property": ["r²SCAN single point with band energies, 5 runs (5 atoms, 450 k-points): from 18 s (bands at 94 k-points) to 29 s (bands at 320 k-points) on 4 vCPUs (Intel Xeon), summing to 2.0 min.", "r²SCAN single point with band energies, 2 runs (5 atoms, 450 k-points): 5 s (bands at 604 k-points) and 10 s (bands at 1,576 k-points) on 16 vCPUs (AMD EPYC).", "BoltzTraP2, band interpolation and Boltzmann transport, 4 runs (5 atoms): from 9 s (4 bands, 94 irreducible k-points) to 28 s (5 bands, 1,576 irreducible k-points) on 4 vCPUs (AMD EPYC), summing to 59 s.", "Together these used 16 vCPU-minutes."]}}